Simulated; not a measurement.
{"formula": "SiSe2", "space_group": "P2_1/c", "property": "point defect", "of": {"defect": "N on Se's site", "site": ["Se", "4e", 0.4177, 0.171, 0.3986]}, "method": {"name": "HSE06 supercell at one k-point, with the atoms held where r²SCAN+rVV10 left them after a search in PBEsol, and corrected for its size", "program": "VASP 6.6.1, with our DFT code for the band gap and the permittivities, and pydefect 0.10.1 for the correction", "known_error": "Only two deep acceptors' levels were checked, which were 0.06 and 0.13 eV deeper than measured; it binds localised holes less deeply than our study in r²SCAN, by up to 2 eV in the widest gaps."}, "notes": ["Charges from +1 to −1 were calculated, in a supercell of 96 atoms whose images lie 13.7 Å apart. There, at one mean-value k-point, away from Γ, VASP relaxed ten defect structures with PBEsol, and then, with r²SCAN+rVV10, the best at each charge that the defect held. A relaxation stops, often at its first step in the second functional, once it is predicted to gain under 4 meV more in the first or 8 meV in the second, and that gain is counted. One that runs out of steps may have up to 50 meV left. The size correction (after Kumagai and Oba) uses a static permittivity of 4.4 to 8.0 by axis. Of three sites it is on the one that is lowest at a charge of −1, by 0.22 and 0.79 eV in PBEsol. Its other charges were started only there, and on another site its levels may differ. Of the eight sites that Se has, only three were calculated.", "Only the nearest neighbours are listed, so longer bonds may be left out.", "The remaining notes are on the crystal's structure and ground state.", "A crystal with this formula and space group has been made, but this one began from another, predicted structure, and needn't have the same arrangement of atoms.", "The gap in r²SCAN+rVV10 is typically 20 to 30% too narrow, by our tests."], "caution": "Some of these results are doubtful; see the notes after them.", "structure": {"cell": {"a": 6.877, "b": 16.45, "c": 11.982, "beta": 90.69}, "sites": [["Si", "4e", 0.1616, 0.1543, 0.2789], ["Si", "4e", 0.1658, 0.5034, 0.2927], ["Si", "4e", 0.3355, 0.1507, 0.7227], ["Si", "4e", 0.336, 0.693, 0.2247], ["Se", "4e", 0.0888, 0.6707, 0.0996], ["Se", "4e", 0.1617, 0.0274, 0.2011], ["Se", "4e", 0.161, 0.2467, 0.1384], ["Se", "4e", 0.2236, 0.1119, 0.8938], ["Se", "4e", 0.281, 0.0347, 0.6219], ["Se", "4e", 0.3324, 0.6092, 0.3757], ["Se", "4e", 0.3379, 0.676, 0.7879], ["Se", "4e", 0.4177, 0.171, 0.3986]], "relaxed_in": "r²SCAN+rVV10", "starting_structure": "a guess, made by putting other elements into another crystal's structure, and relaxing or resizing it with learned potentials"}, "values": {"host_band_gap_eV": 3.09, "stable_charges": [0, -1], "further_charges_may_be_stable": true, "transition_levels": [{"charges": "0/-1", "above_valence_band_eV": null, "below_conduction_band_eV": null}]}, "ground_state": {"method": "r²SCAN+rVV10", "program": "our DFT code", "energy_above_hull_meV_per_atom": 0, "magnetic_order": "none"}, "notes_on_the_results": {"notes": ["VASP then ran HSE06 on three of the defect's structures and on the perfect cell, with the atoms held. Those are the states that were stable in r²SCAN or might become so, and the hybrid hasn't tested any other charge. The valence-band top is the perfect cell's highest level, moved by r²SCAN's step from its k-point to the true top, and the gap of 3.1 eV is HSE06's by our DFT code.", "As the Fermi level rises through the gap, the defect's charge goes from 0 to −1. (0/−1) isn't settled: at a charge of 0, the study in r²SCAN, with self-interaction taken out, traps its hole, and the hybrid binds it less than that study does, and by under 0.6 eV if at all, on a structure from that study. It isn't known whether the defect can turn positive.", "Counting from the valence-band top, the study from r²SCAN+rVV10's energies, in the same gap, has (0/−1) at 0.82 eV. That study's energy at a charge of 0 isn't plain r²SCAN's, whose self-interaction tends to spread a carrier. The trapped hole's energy is taken from its orbital, as calculated in the same structure without that carrier.", "At a charge of −1, it has 2 Si at 1.65 Å, where Se had 2 Si at 2.28 Å, and lies 0.7 Å off the site.", "With self-interaction taken out, the study in r²SCAN traps a hole 0.82 eV from the valence-band top, at a charge of 0. Methods can differ by half an eV or more on such a carrier, even on one structure.", "These further numbers aren't settled. A state at a charge of 0 isn't counted, since a carrier is bound less than in r²SCAN with its self-interaction taken out. If it is counted, then by HSE06's own states, at 0 and −1, (0/−1) lies 0.46 eV above the valence-band top.", "No starting structure put a second hole into the first one's distortion, so a state with two may lie lower than any here, which would deepen its level or add one.", "HSE06 often makes so wide a gap too narrow, by a few tenths of an eV or, in the widest, by over 2 eV, so levels may lie further from one edge or both than is given, and one just inside the true gap may be missed."]}, "run_times": {"this_property": ["Our DFT code, r²SCAN single point, 2 runs (48 atoms): 16 s (8 k-points) and 29 s (36 k-points) on 16 vCPUs (AMD EPYC).", "Our DFT code, r²SCAN single point with band energies, 3 runs (48 atoms): from 18 s (20 k-points, bands at 4 k-points) to 36 s (8 k-points, bands at 28 k-points) on 16 vCPUs (AMD EPYC), summing to 75 s.", "Our DFT code, HSE06 single point with band energies (48 atoms, 4 k-points, bands at 1 k-point): 6.7 min on 32 vCPUs (Intel Xeon).", "Our DFT code, r²SCAN DFPT Γ-point phonons, permittivity and Born charges with their ground state (48 atoms, 12 k-points, 24-point k-mesh for the density and further k-points of its own for the field's response): 7.5 min on 16 vCPUs (AMD EPYC).", "pydefect, finite-size charge corrections, 20 runs: 2 to 4 s each on 4 vCPUs, summing to 46 s.", "Its runs, timed or not, include those on the perfect crystal, and the semilocal search for the defect's structures."]}}